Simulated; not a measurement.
{"formula": "TiNbV", "space_group": "P4/nmm", "property": "optical response and colour of a metal", "method": {"name": "r²SCAN", "program": "dft", "known_error": "In our tests on 21 metals, its reflectance near 633 nm missed the measured one by 4 percentage points in the median, but by 19 to 28 in copper, TiN and AuAl₂, and in an earlier test by 38 in VN."}, "notes": ["The spectrum is that of independent particles, without local fields or spin–orbit coupling. The free electrons' damping isn't calculated, but taken as 0.1 eV. The transitions between bands are smeared by 0.1 eV, and their lifetimes, which would smooth peaks and dips, are left out.", "A reflectance is a flat surface's at normal incidence, and the colour is that of its mirror reflection in daylight. They and ε are means over polarisations. The film is free-standing and has that mean ε, and the sunlight is AM1.5G. The sphere is far smaller than the wavelength, and a value for a range is a mean over photon energy.", "These are the figures of the magnetic order that is given, and can change much with that order. The plasma energy and colour can be far off if the moments are false.", "The lowest plasmon is taken as the first energy at which ε₁ rises through zero with an ε₂ under 2, or under 5 if that zero is sharp. The strongest peak of energy loss can lie far higher. Over 8 eV ε₁ often grazes zero, so the plasmon can be many eV wide, and another zero could have counted. Its energy hasn't been tested against measurement.", "The remaining notes are on the crystal's structure and ground state.", "r²SCAN can give a metal moments that are too large, or that the real one lacks, and can choose the wrong order.", "r²SCAN's large moments on V made several metals' volumes over 5% too large in our tests."], "structure": {"origin_choice": 2, "cell": {"a": 3.266, "c": 9.347}, "sites": [["Ti", "2c", 0.25, 0.25, 0.2373], ["Nb", "2c", 0.25, 0.25, 0.5826], ["V", "2c", 0.25, 0.25, 0.9327]], "relaxed_in": "r²SCAN", "starting_structure": "a calculated one from the Alexandria database"}, "values": {"unscreened_plasma_energy_of_free_electrons_eV": 4.21, "least_unscreened_plasma_energy_over_polarisations_eV": 2.25, "polarisation_of_plasmon_and_onset": "across c", "lowest_plasmon_eV": 11.31, "interband_onset_eV": null, "reflectance_percent": {"450 nm": 52, "550 nm": 55, "633 nm": 61, "650 nm": 61}, "permittivity_at_633_nm": {"ε1": -5.9, "ε2": 23}, "interband_ε2": {"0.5 eV": 108, "0.75 eV": 70, "1 eV": 52, "1.25 eV": 43, "1.5 eV": 30, "2 eV": 22, "3 eV": 19, "5 eV": 10}, "plasmonic_quality_−ε1/ε2_at_633_nm": 0.26, "colour_CIELAB": {"L*": 79, "a*": 3, "b*": 3, "C*": 5}, "sunlight_absorbed_by_an_opaque_piece_percent": 37, "daylight_through_a_10_nm_film_percent": 22, "width_of_hyperbolic_range_eV": 0.0, "absorption_of_a_small_sphere_in_water_um2_per_um3": {"400 to 700 nm": 13, "700 to 1350 nm": 4.1}, "mean_interband_ε2_from_800_to_2500_nm": 58}, "ground_state": {"method": "r²SCAN", "program": "dft", "energy_above_hull_meV_per_atom": 68, "magnetic_order": "antiferromagnetic"}, "notes_on_the_results": {"notes": ["The free electrons' plasma energy is 4.21 eV (4.9 across c and 2.2 along c). The plasmon is given for light polarised across c, where the crystal conducts best. That polarisation's ε₁ first rises through zero at 2.19 eV, but with an ε₂ of 19 that is too damped to count as a plasmon. The lowest zero that is sharp, or has little loss, is the plasmon at 11.31 eV.", "For light polarised across c, the ε₂ of the transitions between bands is already over 1 at 0.3 eV, the lowest energy that is looked at, so no onset is given. A clear window, in which it stays under 1 just above the plasmon, is looked for only where the plasmon lies under 5 eV.", "At 633 nm, depending on the polarisation, it reflects 58% across c and 66% along c, a contrast of 8 points.", "The absorption of a small sphere of it in water has no strong, clear peak between 0.5 and 5 eV, but rises to 42 μm² per μm³ by 5 eV. The sphere's plasmon needs ε₁ near −3.5 and a small ε₂.", "From 3.10 eV to 3.72 eV, ε₁ is negative for one polarisation and positive for another, and that is the widest of several such stretches. But to count as hyperbolic it has to be larger in size than ε₂ in both, and no such range is 0.05 eV wide. Within that stretch it comes nearest at 3.24 eV, where ε is −0.75 + 18i across c and 0.70 + 16i along c."]}, "run_times": {"this_property": ["r²SCAN single point with independent-particle optics (6 atoms, 864 k-points, 432-point k-mesh for the optics, 101 bands, k·p interpolation between the k-points, spin-polarised): 2.9 min on 4 vCPUs (Intel Xeon)."]}}